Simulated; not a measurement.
{"formula": "SrBi2Ta2O9", "space_group": "Cmc2_1", "property": "a dopant's or impurity's charge states, levels and formation energy", "of": {"defect": "Mg on Bi's site"}, "series": ["Guests on Bi's site in SrBi2Ta2O9 (Cmc2_1)", "Mg on Bi's site in different crystals"], "results": {"r²SCAN": {"method": {"name": "r²SCAN supercell at one k-point, searched from several starting structures in PBEsol, corrected for its size, and set against HSE06's band edges, with the energies of the states that are stable or nearly so from a larger supercell of 252 atoms", "program": "VASP 6.6.1 for the supercells and the alignment of the band edges, and our DFT code for the host's permittivities, gap in HSE06 and competing phases, with our own scripts for the search, the relaxations and the size correction", "known_error": "As it's run here, 23 levels of single acceptors were 0.20 eV from measured ones on average, or 48% of their mean depth, and mostly too deep. It gave no value for 1 more, which may be the harder ones. The tests of the method as it's run here weren't blind: the calculation, and our rules for which values count, were refined after results on those cases had been seen, though nothing was fitted to them. With earlier builds and no larger supercell, a blind test missed our pass mark on 15 acceptors, whose depths were 0.20 eV from measured ones on average (75% of the mean depth), and mostly too large. Formation energies were checked only for 8 interstitial 3d metals in Si, and were 0.43 eV (16%) from measured ones on average, and mostly too low.", "formation_energies": "They are VASP's, all lowered by 0.06 eV, which is our DFT code's difference from it on single points at a charge of −1, each with its own elements. That is because VASP's PAW files here are lighter. At a charge of +3 the shifted energy still lies about 0.13 eV above our DFT code's."}, "values": {"host_band_gap_in_HSE06_eV": 3.77, "stable_charges": [1, -1], "further_charges_may_be_stable": true, "transition_levels": [{"charges": "+1/-1", "above_valence_band_eV": 1.01, "below_conduction_band_eV": 2.76}], "formation_energy_with_fermi_level_at_valence_band_top_eV": {"+1": 1.16, "-1": 3.17}, "formation_energy_with_fermi_level_in_mid_gap_eV": 1.29, "growth_for_these_energies": {"favours_the_defect": "most", "chemical_potentials_from_elements_at_0_K_eV": {"Mg": -4.87, "Bi": -1.73}, "in_equilibrium_with": ["O₂ gas at 1000 K and 1 bar", "solid Mg₄Ta₂O₉ from the Materials Project", "solid SrTa₂O₆ from the Materials Project", "solid Sr₃MgTa₂O₉ from our own calculations"]}}, "bader_charges": {"method": "Bader's partition of r²SCAN's density in our DFT code, on VASP's structures and spins, in units of e. They are usually much smaller than formal charges.", "by_the_cell's_charge": {"+3": {"guest": 1.77, "atom_that_it_replaces": 1.98, "nearest_neighbours": [{"element": "O", "count": 5, "mean_charge": -1.29, "in_the_perfect_crystal": -1.24}]}, "+1": {"guest": 1.77, "atom_that_it_replaces": 1.98, "nearest_neighbours": [{"element": "O", "count": 5, "mean_charge": -1.18, "in_the_perfect_crystal": -1.24}]}, "−1": {"guest": 1.77, "atom_that_it_replaces": 1.98, "nearest_neighbours": [{"element": "O", "count": 5, "mean_charge": -1.3, "in_the_perfect_crystal": -1.24}]}}}, "second_code": {"method": "Our DFT code repeated the stable states in r²SCAN as single points on VASP's structures and spins, with its own PAW files and its own energies of the elements. It then searched each for a lower electronic state, with the spin free and the atoms held. The structures, the band edges, any change in a larger supercell and any hydrogen-like estimate are taken from the first calculation, so those aren't checked.", "levels_above_valence_band": {"(+1/−1)": {"VASP_eV": 1.01, "dft_eV": 1.01, "difference_as_percent_of_the_gap": 0.2}}, "formation_energy_from_the_elements_in_mid_gap": {"VASP_eV": -1.79, "dft_eV": -1.85, "difference_as_percent": -3.2}, "search_by_charge": {"+3": "It found no state more than 0.05 eV lower.", "+1": "It found no state more than 0.05 eV lower.", "−1": "It found no state more than 0.05 eV lower."}}}, "HSE06": {"method": {"name": "HSE06 supercell at one k-point, with the atoms relaxed from where r²SCAN left them after a search in PBEsol, and corrected for its size, with r²SCAN's changes of energy in a larger supercell of 252 atoms", "program": "Our DFT code, after the semilocal runs in VASP 6.6.1, with our own scripts for the search, the relaxations and the size correction", "known_error": "As it's run here, 22 levels of single acceptors were 0.12 eV from measured ones on average, or 29% of their mean depth. It gave no value for 2 more, which may be the harder ones. The tests of the method as it's run here weren't blind: the calculation, and our rules for which values count, were refined after results on those cases had been seen, though nothing was fitted to them."}, "values": {"host_band_gap_eV": 3.76, "stable_charges": [1, -1], "further_charges_may_be_stable": true, "transition_levels": [{"charges": "+1/-1", "above_valence_band_eV": 1.09, "below_conduction_band_eV": 2.67}]}}, "DD-RSH-CAM": {"method": {"name": "DD-RSH-CAM supercell at one k-point, with the atoms relaxed from where r²SCAN left them after a search in PBEsol, and corrected for its size, with r²SCAN's changes of energy in a larger supercell of 252 atoms", "program": "Our DFT code, after the semilocal runs in VASP 6.6.1, with our own scripts for the search, the relaxations and the size correction", "known_error": "As it's run here, 20 levels of single acceptors were 0.53 eV from measured ones on average, or 122% of their mean depth, and mostly too deep. We count that as a miss. It gave no value for 4 more, which may be the harder ones. The tests of the method as it's run here weren't blind: the calculation, and our rules for which values count, were refined after results on those cases had been seen, though nothing was fitted to them."}, "values": {"stable_charges": null, "transition_levels": null}}}, "formation_energy_from_the_elements_in_mid_gap": {"about": "The guest comes from its element at 0 K, and any atom that it replaces returns to its own, so no compound limits their chemical potentials. The Fermi level is in the middle of HSE06's gap, and each method has its own lowest charge there. The elements have r²SCAN's structures and magnetic orders in each method, but for weak moments and moves worth under 0.05 eV, and any change that r²SCAN found in a larger supercell is added in each. Unless it's noted otherwise, the r²SCAN and rev-vdW-DF2 values are VASP's, shifted by our DFT code's difference from it on single points in r²SCAN. The HSE06 value comes from the same code and supercells as its levels, with no dispersion forces. The rev-vdW-DF2 value comes from single points in VASP on r²SCAN's structures and spins, at each charge within 0.5 eV of the lowest in r²SCAN. HSE06's and rev-vdW-DF2's formation energies haven't been checked against measurements.", "r²SCAN": {"program": "VASP, shifted towards our DFT code", "charge": -1, "energy_eV": -1.85}, "HSE06": {"program": "our DFT code", "charge": -1, "energy_eV": -2.02, "by_charge_with_fermi_level_at_valence_band_top_eV": {"+1": -2.32, "−1": -0.14}}, "rev-vdW-DF2": {"program": "VASP, shifted towards our DFT code", "charge": -1, "energy_eV": -1.63}, "agreement": {"on_the_sign": "they agree", "spread_eV": 0.39, "spread_as_percent_of_the_mean_size": 21}}, "explaining_quantities": {"about": "These are for the first supercell, and the charges that came out stable, except those whose energy is only an estimate. Each functional relaxes from the last one's structure, and stops once it's predicted to gain under 8 meV more (16 in r²SCAN, after its first step), so distances may be a few hundredths of an Å off its own minimum, or still the last one's. One k-point can split bonds that should be equal, by as much as 6% for a soft centre in a narrow gap, and so a splitting of that size doesn't show a real distortion. A guest's move off its site may be false too. Orbitals are Kohn–Sham ones at the supercell's one k-point, which misses the band edges, and count from that functional's own valence-band top with no correction for the cell's charge, so they aren't transition levels. The nearest atoms needn't all be bonded.", "host_band_edges_on_r²SCAN's_structure_with_the_mean_potentials_aligned": {"r²SCAN": {"valence_band_top_eV": 0.0, "conduction_band_bottom_eV": 2.92}, "HSE06": {"valence_band_top_eV": -0.57, "conduction_band_bottom_eV": 3.2}}, "host_static_permittivity_in_r²SCAN_principal_values": [65.8, 75.7, 85.4], "r²SCAN": {"moments_and_shares": "within VASP's atomic spheres", "nearest_atoms_of_the_replaced_atom_Å": {"O": [2.18, 2.27, 2.32, 2.46, 2.53, 2.61]}, "by_charge": {"+3": {"is_settled": false, "nearest_atoms_Å": {"O": [1.96, 2.11, 2.13, 2.19, 2.2], "Bi": [3.28]}, "guest_off_its_site_Å": 0.5, "largest_move_of_a_host_atom_Å": 1.87, "the_cell's_moment_μB": 0, "highest_filled_orbital": {"eV": 0.18, "percent_on_the_guest": 0}, "lowest_empty_orbital": {"eV": 3.34, "percent_on_the_guest": 0}}, "+1": {"nearest_atoms_Å": {"O": [1.98, 2.11, 2.11, 2.11, 2.12, 2.83]}, "guest_off_its_site_Å": 0.48, "largest_move_of_a_host_atom_Å": 1.35, "the_cell's_moment_μB": 0, "highest_filled_orbital": {"eV": 0.08, "percent_on_the_guest": 0}, "lowest_empty_orbital": {"eV": 3.27, "percent_on_the_guest": 0}}, "-1": {"no_atom_moved_in_this_functional": true, "nearest_atoms_Å": {"O": [1.98, 2.11, 2.12, 2.14, 2.34, 2.83]}, "guest_off_its_site_Å": 0.41, "largest_move_of_a_host_atom_Å": 0.27, "the_cell's_moment_μB": 0, "highest_filled_orbital": {"eV": 0.03, "percent_on_the_guest": 0}, "lowest_empty_orbital": {"eV": 3.23, "percent_on_the_guest": 0}}}}, "HSE06": {"moments_and_shares": "Hirshfeld's and Voronoi's, in our DFT code", "nearest_atoms_of_the_replaced_atom_Å": {"O": [2.13, 2.23, 2.31, 2.39, 2.55]}, "by_charge": {"+3": {"is_settled": false, "nearest_atoms_Å": {"O": [1.97, 2.1, 2.1, 2.19, 2.24]}, "guest_off_its_site_Å": 0.46, "largest_move_of_a_host_atom_Å": 1.86, "the_cell's_moment_μB": 0, "highest_filled_orbital": {"eV": 0.18, "percent_on_the_guest": 0}, "lowest_empty_orbital": {"eV": 4.22, "percent_on_the_guest": 0}}, "+1": {"nearest_atoms_Å": {"O": [2.09, 2.09, 2.11, 2.14]}, "guest_off_its_site_Å": 0.46, "largest_move_of_a_host_atom_Å": 1.33, "the_cell's_moment_μB": 0, "highest_filled_orbital": {"eV": 0.07, "percent_on_the_guest": 0}, "lowest_empty_orbital": {"eV": 4.16, "percent_on_the_guest": 0}}, "-1": {"nearest_atoms_Å": {"O": [1.98, 2.08, 2.09, 2.13, 2.38]}, "guest_off_its_site_Å": 0.42, "largest_move_of_a_host_atom_Å": 0.27, "the_cell's_moment_μB": 0, "highest_filled_orbital": {"eV": 0.04, "percent_on_the_guest": 0}, "lowest_empty_orbital": {"eV": 4.1, "percent_on_the_guest": 0}}}}}, "structure": {"host": {"relaxed_in": "r²SCAN", "relaxed_by": "our DFT code", "cell": {"a": 25.143, "b": 5.553, "c": 5.558}, "sites": [["Sr", "4a", 0, 0.2478, 0], ["Bi", "8b", 0.1999, 0.2819, 0.0875], ["Ta", "8b", 0.0833, 0.2521, 0.4973], ["O", "4a", 0, 0.2068, 0.4833], ["O", "8b", 0.0675, 0.4914, 0.7453], ["O", "8b", 0.0836, 0.0127, 0.2263], ["O", "8b", 0.1567, 0.317, 0.4776], ["O", "8b", 0.2503, 0.0204, 0.2961]], "starting_structure": "a measured one from the Crystallography Open Database"}, "defect_in_r²SCAN": {"supercell_vectors_Å": [[0.0, 0.0, -11.117], [0.0, 11.105, -5.558], [12.571, -2.776, 0.0]], "the_16_nearest_atoms_from_the_guest_by_charge_Å": {"+3, not settled": [["O", 1.19, 1.13, 1.08], ["O", 0.98, -1.69, 0.79], ["O", -1.21, -0.15, 1.75], ["O", -1.26, 1.59, -0.82], ["O", 1.08, 0.65, -1.8], ["Bi", -0.15, 2.2, 2.42], ["Bi", 2.24, -0.59, 2.46], ["Bi", 2.39, 2.51, -0.18], ["Bi", -0.26, 1.98, -2.86], ["O", 3.41, -0.8, -0.8], ["Ta", -3.01, -0.52, 1.97], ["O", -3.12, -1.91, 0.54], ["O", -3.56, 0.85, 0.62], ["O", -1.23, -0.16, -3.62], ["Bi", 2.39, -3.02, -0.08], ["Ta", -3.11, 2.17, -0.75]], "+1": [["O", 1.29, 0.89, 1.21], ["O", -1.2, 1.6, -0.66], ["O", -1.14, -0.35, 1.74], ["O", 1.15, 0.71, -1.62], ["O", 0.91, -1.9, -0.28], ["O", 0.95, -1.99, -1.77], ["Bi", 0.01, 2.04, 2.62], ["Bi", 2.43, 2.29, -0.09], ["Bi", -0.12, 1.97, -2.84], ["Ta", -2.94, -0.62, 2.08], ["O", -3.49, 0.79, 0.75], ["O", -1.21, -0.18, -3.54], ["Ta", -3.03, 2.11, -0.63], ["O", 3.51, -1.07, -0.81], ["Bi", 2.38, -0.64, -2.84], ["O", -3.15, -1.99, 0.63]], "-1": [["O", 1.18, 1.16, 1.1], ["O", 0.97, -1.63, 0.93], ["O", -1.29, -0.09, 1.68], ["O", 1.01, 0.82, -1.71], ["O", -1.32, 1.79, -0.75], ["O", 0.97, -1.92, -1.84], ["Bi", -0.15, 2.23, 2.51], ["Bi", 2.24, -0.55, 2.49], ["Bi", 2.32, 2.54, -0.2], ["O", 3.38, -0.8, -0.81], ["Bi", -0.25, 2.09, -2.89], ["Bi", 2.23, -2.94, -0.23], ["Ta", -3.09, -0.42, 2.0], ["O", -3.23, -1.79, 0.55], ["Bi", 2.22, -0.56, -2.95], ["O", -3.62, 0.99, 0.65]]}}}, "notes": {"on all the methods": ["Charges from +3 to −1 were calculated, in a supercell of 112 atoms whose images lie 11.1 Å apart. There, at one mean-value k-point, away from Γ, VASP relaxed 120 defect structures with PBEsol, and then, with r²SCAN, the best at each charge that the defect held. A relaxation stops, often at its first step in the second functional, once it is predicted to gain under 4 meV more in the first or 8 meV in the second (16 after its first step), and that gain is counted. One that runs out of steps may have up to 50 meV left. The size correction (after Kumagai and Oba) uses a static permittivity of 66 to 85 by axis. Of the structures in PBEsol, 48 began from random distortions, at charges of +3, +2, +1 and −1, and two of these came to no usable end. Where PBEsol left other forms near the best there, the lowest few were relaxed in r²SCAN too. Next, two in PBEsol began from the best structure of a nearby charge. Last, at +3 and +1, 32 in PBEsol began with two of the host's O atoms joined. That stage, with its finds carried to nearby charges, lowered the first supercell's own state by 0.31 eV at +3.", "Every value leaves out spin–orbit coupling, which in r²SCAN narrows the host's gap by 0.02 eV (1%).", "The host was relaxed with its symmetry kept. On a coarser k-mesh that both codes took, VASP's gap with the supercell's PAW files differs from our DFT code's in HSE06 by −0.061 eV (−1.6%), and in DD-RSH-CAM by −0.062 eV (−1.4%). The conduction-band bottom is set by our DFT code's gap, so depths below it from VASP's cells would change by as much against VASP's own.", "DD-RSH-CAM's share of exact exchange comes from the electronic permittivity in r²SCAN, and wasn't made self-consistent. Fitted to the screening in the random-phase approximation on r²SCAN's bands, its inverse range is 1.40 Å⁻¹.", "The search can still miss a lower structure. In 91 settled defects of a random sample, twelve further random starting structures at each charge that they held lowered the least energy at some Fermi level by over 0.1 eV in 11, in r²SCAN's first supercell. The median of those falls was 0.4 eV (17% of the gap), and the largest 1.9 eV. Counting unstable charges too, 27 of 424 states fell by over 0.1 eV. This record's values include no such further random structures.", "At a charge of +3, the stage with random starts replaced the search's earlier state, for a gain of under 0.5 eV. That earlier state didn't go on to any larger supercell or hybrid, where it could be the lower. ", "To scale any error here, 0.1 eV is 2.7% of this crystal's gap in HSE06. The tests and other runs of ours that the methods' notes cite mostly used earlier builds of the programs."], "on r²SCAN": ["Aligned by the mean electrostatic potential, HSE06's valence-band top lies 0.57 eV below r²SCAN's, and its conduction-band bottom 0.28 eV above r²SCAN's, whose gap is 2.92 eV with the supercell's settings. Unless it is said below, a deep level stays put while those edges move, so its depth changes by that edge's shift.", "With r²SCAN, VASP also relaxed the states that are stable or nearly so in a larger supercell, of 252 atoms whose images lie 15.1 Å apart, and corrected them likewise. That changed their energies by +0.14 eV at +3, +0.02 eV at +2, +0.02 eV at +1, −0.01 eV at 0, 0.00 eV at 0 with the hole trapped and −0.03 eV at −1. The results include those changes, while the structures and the relaxation that follows a capture are the first cell's. Any other charge takes the change of the nearest one that was repeated without a trapped carrier. Counting from the valence-band top, the first cell alone gave (+3/+1) at 0.87 eV; (+1/−1) at 1.04 eV. Not all of that is settled.", "The level (+1/−1) takes more than one electron at once (negative U), and there the charge 0 lies 0.36 eV higher with its hole self-trapped (and its self-interaction taken out).", "At a charge of −1, it has 5 O at 1.98 to 2.34 Å, where Bi had 5 O at 2.16 to 2.55 Å, and lies 0.4 Å off the site. At a charge of +1, it has 5 O at 1.98 to 2.12 Å, where Bi had 5 O at 2.16 to 2.55 Å, and lies 0.5 Å off the site, and one O atom has moved 1.3 Å off its site, and two O have formed a bond of 1.49 Å. At a charge of +3, it has 5 O at 1.96 to 2.20 Å, where Bi had 5 O at 2.16 to 2.55 Å, and lies 0.5 Å off the site, and one O atom has moved 1.9 Å away from the defect's site, and two O have formed a bond of 1.43 Å.", "The following capture's numbers are only for information, and aren't settled, since one of its two states is never stable. At a charge of 0 the defect can capture an electron from the conduction-band bottom, which frees 3.12 eV. The atoms then move, by 4.0 amu^½ Å in mass-weighted distance, and give 0.85 eV to phonons, so the emission peaks at 2.27 eV. Of that relaxation, 0.28 eV is the correction for the cell's size, mostly for the ions' polarisation beyond it. The motion and its forces are only those within the cell. By the forces that set off that motion, the phonons' mean energy is 59 meV, and so the Huang–Rhys factor is 15. That makes the band 0.53 eV wide at half its height in the cold, and 0.58 eV at 300 K. The two states' parabolas cross 1.5 eV up, which is the classical barrier to capture without light. Any error in HSE06's gap passes into these energies. This capture is at the level (0/−1), 0.64 eV above the valence-band top and 3.12 eV below the conduction-band bottom. That isn't among the levels above, since the state at a charge of 0 misses being stable by 0.36 eV where it comes nearest. In that state the hole traps itself. 25% of its orbital is on one Bi, with 56% in all on five O nearby. The Bi's 6 bonds to O, of 2.20 to 2.61 Å, shorten by between 0.01 and 0.25 Å.", "At a charge of +3, some of the holes are in a bond between the host's own O atoms. In r²SCAN the lowest such bond that we found in the perfect crystal, calculated likewise, has its own level (+2/0) 0.75 eV above the valence-band top. The defect's state in r²SCAN lies only 0.12 eV lower than it would with such holes in such bonds far away, so they are taken as the host's, and that method counts no charge from +3 up. Whether a charge more positive than +1 is stable isn't known, since that turns on an energy that this method can't give.", "These numbers aren't settled, and are only for information. With the Fermi level at the valence-band top, the formation energy came out at −0.46 eV at a charge of +3 and 0.48 eV at +2. Counted from the valence-band top, the runs put the level (+3/+1) at 0.81 eV.", "With the Fermi level at the valence-band top, the formation energy is 2.53 eV at a charge of 0. By these runs that charge is never stable.", "O₂ is taken as no richer than at 1000 K and 1 bar, and all else is at 0 K. With the Fermi level less than 0.59 eV below the conduction-band bottom its energy is below zero, so it would form until it had pushed the Fermi level back.", "In such a compound of Bi and Ta, HSE06's gap may be too wide as well as too narrow, and the levels' depths err with it. The edges' error also passes into the formation energies of charged states, and of those with a shallow or localised carrier.", "The chemical potentials rest on energies at 0 K in r²SCAN, by our DFT code, of the elements, the host and any competing phases, each relaxed within its symmetry and searched for lower magnetic states in small cells. Those phases were picked from lists of known and predicted crystals by earlier calculations and learned potentials' estimates, so one may have been missed. Unmeasured cells that seem to be only the host with a little of the guest weren't counted.", "Between the charges +3 and +1 this Mg's Bader charge changes by only 0.01 e, so the carriers that make that difference probably lie mostly on the host's atoms.", "Between the charges +1 and −1 this Mg's Bader charge changes by only 0.01 e, so the carriers that make that difference probably lie mostly on the host's atoms.", "This Mg has no valence electron left to give once the defect's charge is −1, so at +1 and +3 the further holes are on the host's atoms.", "Only the nearest neighbours are listed, so longer bonds may be left out."], "on HSE06": ["Our DFT code then relaxed the perfect cell and six of the defect's structures in HSE06, on the same lattice. The perfect cell's atoms moved by up to 0.07 Å, which gained 0.29 eV, and the defect's structures were given the same moves beforehand. The valence-band top and the gap of 3.76 eV are HSE06's by our DFT code for the crystal's own cell, whose atoms were relaxed likewise, but on a k-mesh and with its symmetry kept. That narrowed the gap by 0.01 eV.", "At a charge of +3, some of the holes are in a bond between the host's own O atoms. In HSE06 the lowest such bond that we found in the perfect crystal, calculated likewise, has its own level (+2/0) 0.88 eV above the valence-band top. The defect's state in HSE06 lies about as low as it would with such holes in such bonds far away, so they are taken as the host's, and that method counts no charge from +3 up. Whether a charge more positive than +1 is stable isn't known.", "At each structure's end our DFT code searched for a lower electronic state, with the net spin free. The atoms were held in that search, so it can miss a state that is lower only once they have moved. For the states that count it found none more than 0.03 eV lower.", "With r²SCAN, VASP also relaxed the states that are stable or nearly so in a larger supercell, of 252 atoms whose images lie 15.1 Å apart, and corrected them likewise. That changed their energies by +0.14 eV at +3, +0.02 eV at +2, +0.02 eV at +1, 0.00 eV at 0 and −0.03 eV at −1. HSE06 wasn't run in that cell, and its energies at those charges are given the same changes. Any other charge takes the change of the nearest one that was repeated without a trapped carrier. Where its own hole is spread and not trapped, that state takes the change of the one without it.", "As the Fermi level rises through the gap, the defect's charge seems to go from +3 to +1, then −1. (+3/+1) isn't settled, and came out 0.88 eV above the valence-band top and 2.87 eV below the conduction-band bottom. It takes more than one electron at once (negative U), and there the charge +2 lies 0.19 eV higher. (+1/−1) lies 1.09 eV above the valence-band top and 2.67 eV below the conduction-band bottom. It takes more than one electron at once (negative U), and there the charge 0 lies 0.43 eV higher.", "Counting from the valence-band top, the study from r²SCAN's energies, in HSE06's gap of 3.77 eV on r²SCAN's structure, has (+3/+1) at 0.81 eV; (+1/−1) at 1.01 eV. Not all of that study's levels are settled.", "At a charge of −1, it has 5 O at 1.98 to 2.38 Å, where Bi had 5 O at 2.12 to 2.57 Å, and lies 0.4 Å off the site. At a charge of +3, it has 5 O at 1.97 to 2.24 Å, where Bi had 5 O at 2.12 to 2.57 Å, and lies 0.5 Å off the site, and one O atom has moved 1.9 Å away from the defect's site, and two O have formed a bond of 1.39 Å.", "The defect's own relaxation in HSE06 gained 0.29 eV at +3, 0.31 eV at +2, 0.15 eV at +1, 0.08 eV at 0 and 0.04 eV at −1.", "The following capture's numbers are only for information, and aren't settled, since one of its two states isn't counted as stable. At a charge of 0 the defect can capture an electron from the conduction-band bottom, which frees 3.10 eV. The atoms then move, by 4.1 amu^½ Å in mass-weighted distance, and give 0.97 eV to phonons, so the emission peaks at 2.13 eV. Of that relaxation, 0.27 eV is the correction for the cell's size, mostly for the ions' polarisation beyond it. The motion and its forces are only those within the cell. By the forces that set off that motion, the phonons' mean energy is 64 meV, and so the Huang–Rhys factor is 15. That makes the band 0.59 eV wide at half its height in the cold, and 0.64 eV at 300 K. The two states' parabolas cross 1.2 eV up, which is the classical barrier to capture without light. Any error in HSE06's gap passes into these energies. This capture is at the level (0/−1), 0.65 eV above the valence-band top and 3.10 eV below the conduction-band bottom. That isn't among the levels above, since the state at a charge of 0 misses being stable by 0.43 eV where it comes nearest.", "In such a compound of Bi and Ta, HSE06's gap may be too wide as well as too narrow, and the levels' depths err with it.", "This Mg has no valence electron left to give once the defect's charge is −1, so at +1 and +3 the further holes are on the host's atoms.", "Only the nearest neighbours are listed, so longer bonds may be left out."], "on DD-RSH-CAM": ["Our DFT code then relaxed the perfect cell and six of the defect's structures in DD-RSH-CAM, on the same lattice. The perfect cell's atoms moved by up to 0.13 Å, which gained 1.07 eV, and the defect's structures were given the same moves beforehand. The valence-band top and the gap of 4.43 eV are DD-RSH-CAM's by our DFT code for the crystal's own cell, whose atoms were relaxed likewise, but on a k-mesh and with its symmetry kept. That narrowed the gap by 0.03 eV. DD-RSH-CAM's share of exact exchange falls from 100% at short range to 19% at long range, which is the inverse of the crystal's electronic permittivity, and is half way between at 0.3 Å. Where a band edge is made of d levels whose shell isn't full, DD-RSH-CAM's gap can be far too wide: by 1 to 3 eV in the monoxides from MnO to NiO (Liu et al., 2020, J. Phys.: Condens. Matter 32, 015502). In our tests it is 0.7 eV too wide in TiO₂, whose shell is empty, and in LiCoO₂, whose cobalt has no moment, it is 6.5 eV where HSE06 gives 4.2.", "At each structure's end our DFT code searched for a lower electronic state, with the net spin free. The atoms were held in that search, so it can miss a state that is lower only once they have moved. For the states that count it found none more than 0.03 eV lower.", "With r²SCAN, VASP also relaxed the states that are stable or nearly so in a larger supercell, of 252 atoms whose images lie 15.1 Å apart, and corrected them likewise. That changed their energies by +0.14 eV at +3, +0.02 eV at +2, +0.02 eV at +1, 0.00 eV at 0 and −0.03 eV at −1. DD-RSH-CAM wasn't run in that cell, and its energies at those charges are given the same changes. Any other charge takes the change of the nearest one that was repeated without a trapped carrier. Where its own hole is spread and not trapped, that state takes the change of the one without it.", "Its levels in DD-RSH-CAM aren't settled, since not every run finished soundly.", "Counting from the valence-band top, the study from r²SCAN's energies, in HSE06's gap of 3.8 eV, has (+3/+1) at 0.81 eV; (+1/−1) at 1.01 eV. That puts (+3/+1) 2.96 eV and (+1/−1) 2.76 eV below HSE06's conduction-band bottom. Not all of that study's levels are settled.", "These further numbers aren't settled. By DD-RSH-CAM's own states, at +3, +1, 0 and −1, the metastable (0/−1) lies 1.10 eV above the valence-band top, (+3/+1) lies 1.32 eV above the valence-band top and (+1/−1) lies 1.54 eV above the valence-band top."]}, "run_times": ["HSE06 single point, with a search for lower states, in our DFT code (112 atoms): 26 s on one H200.", "HSE06 relaxation, with a search for lower states, in our DFT code (112 atoms): 28 s on one H100.", "HSE06 band edges of the host in our DFT code (28 atoms): 61 s on 16 vCPUs (AMD EPYC).", "HSE06 relaxation of the host's own cell in our DFT code (28 atoms): 318 s on 8 vCPUs (AMD EPYC).", "HSE06 band edges of the host in our DFT code (28 atoms): 111 s on 8 vCPUs (AMD EPYC).", "HSE06 relaxation, with a search for lower states, in our DFT code, 6 runs (112 atoms): 1,918 to 6,901 s each on 8 vCPUs (AMD EPYC, Intel Xeon).", "DD-RSH-CAM single point, with a search for lower states, in our DFT code (112 atoms): 41 s on one H200.", "DD-RSH-CAM relaxation, with a search for lower states, in our DFT code (112 atoms): 42 s on one H100.", "DD-RSH-CAM band edges of the host in our DFT code (28 atoms): 129 s on 16 vCPUs (AMD EPYC).", "DD-RSH-CAM relaxation of the host's own cell in our DFT code (28 atoms): 524 s on 8 vCPUs (AMD EPYC).", "DD-RSH-CAM band edges of the host in our DFT code (28 atoms): 783 s on 8 vCPUs (Intel Xeon).", "DD-RSH-CAM relaxation, with a search for lower states, in our DFT code, 5 runs (112 atoms): 2,517 to 18,914 s each on 8 vCPUs (AMD EPYC, Intel Xeon).", "DD-RSH-CAM relaxation, with a search for lower states, in our DFT code, which ended unfinished: 21,603 s on 8 vCPUs (Intel Xeon).", "HSE06 single point, with a search for lower states, in our DFT code (112 atoms): 701 s on 8 vCPUs (Intel Xeon).", "HSE06 single point of a reference in our DFT code, 2 runs (2 atoms): 24 to 30 s each on 8 vCPUs (AMD EPYC).", "r²SCAN single point, with a search for lower states, in our DFT code, 4 runs (112 atoms): 124 to 682 s each on 8 vCPUs (AMD EPYC, Intel Xeon).", "r²SCAN single point of a reference in our DFT code, 2 runs (2 atoms): 4 to 5 s each on 8 vCPUs (AMD EPYC)."]}